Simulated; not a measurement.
{"formula": "BaLa2O4", "space_group": "Pnma", "property": "point defect", "of": {"defect": "K on Ba's site"}, "method": {"name": "DD-RSH-CAM supercell at one k-point, with the atoms held where r²SCAN left them after a search in PBEsol, and corrected for its size", "program": "VASP 6.6.1, with our DFT code for the band gap and the permittivities, and pydefect 0.10.1 for the correction", "known_error": "Four deep acceptors' levels were 0.4 to 1.2 eV deeper than measured."}, "notes": ["Charges from +1 to −1 were calculated, in a supercell of 84 atoms whose images lie 10.7 Å apart. There, at one mean-value k-point, away from Γ, VASP relaxed eight defect structures with PBEsol, and then, with r²SCAN, the best at each charge that the defect held. A relaxation stops, often at its first step in the second functional, once it is predicted to gain under 4 meV more in the first or 8 meV in the second, and that gain is counted. One that runs out of steps may have up to 50 meV left. The size correction (after Kumagai and Oba) uses a static permittivity of 24 to 32 by axis.", "This K has no valence electron left to give once the defect's charge is −1, so at +1 the further holes are on the host's atoms, some of which may have formed a new bond. Only the nearest neighbours are listed, so longer bonds may be left out.", "In our tests on nine oxides of Zn, Cd or main-group metals, DD-RSH-CAM's gap was always wider than the measured one, by 0.7 eV on average. So this gap may be too wide, and levels may lie nearer one edge or both than is given.", "The remaining notes are on the crystal's structure and ground state.", "The gap in r²SCAN is typically 20 to 30% too narrow, by our tests."], "caution": "Some of these results are doubtful; see the notes after them.", "structure": {"cell": {"a": 10.715, "b": 3.703, "c": 12.652}, "sites": [["Ba", "4c", 0.2508, 0.25, 0.1456], ["La", "4c", 0.0733, 0.25, 0.8851], ["La", "4c", 0.0844, 0.25, 0.3886], ["O", "4c", 0.0684, 0.25, 0.5778], ["O", "4c", 0.2852, 0.25, 0.8219], ["O", "4c", 0.3726, 0.25, 0.5164], ["O", "4c", 0.4915, 0.25, 0.2837]], "relaxed_in": "r²SCAN", "starting_structure": "a calculated one from the Materials Project"}, "values": {"host_band_gap_eV": 5.71, "stable_charges": null, "transition_levels": [{"charges": "+1/-1", "above_valence_band_eV": null, "below_conduction_band_eV": null}]}, "ground_state": {"method": "r²SCAN", "program": "our DFT code", "energy_above_hull_meV_per_atom": 0, "magnetic_order": "none"}, "notes_on_the_results": {"notes": ["VASP then ran DD-RSH-CAM on three of the defect's structures and on the perfect cell, with the atoms held. Those are the states that were stable in r²SCAN or might become so, and the hybrid hasn't tested any other charge. The valence-band top is the perfect cell's highest level, moved by r²SCAN's step from its k-point to the true top, and the gap of 5.7 eV is DD-RSH-CAM's by our DFT code. DD-RSH-CAM's share of exact exchange falls from 100% at short range to 24% at long range, which is the inverse of the crystal's electronic permittivity, and is half way between at 0.4 Å.", "The study in r²SCAN has these doubts. At a charge of +1, but for the move of the valence-band top to HSE06's, holes are bound hardly more deeply than in the perfect crystal, if at all, and may lie on the host. So that charge isn't counted. Whether a charge more positive than −1 is stable isn't known, since that turns on an energy that this method can't give. The hybrid ran only on its structures, so a level beside a charge of +1 isn't settled here either.", "As the Fermi level rises through the gap, the defect's charge seems to go from +1 to −1. (+1/−1) isn't settled, and came out 1.75 eV above the valence-band top and 3.96 eV below the conduction-band bottom. It takes more than one electron at once (negative U), and there the charge 0 lies 0.33 eV higher.", "Counting from the valence-band top, the study from r²SCAN's energies, in HSE06's gap of 4.5 eV, has (+1/−1) at 0.70 eV. That puts (+1/−1) 3.85 eV below HSE06's conduction-band bottom. Not all of that study's levels are settled.", "At a charge of −1, it has 8 O at 2.89 to 3.24 Å and 2 La at 3.49 to 3.53 Å, where Ba had 8 O at 2.80 to 3.12 Å and 2 La at 3.55 to 3.60 Å. At a charge of +1, it has 8 O at 2.61 to 3.13 Å, where Ba had 8 O at 2.80 to 3.12 Å, and one O atom has moved 1.2 Å off its site.", "At a charge of +1, DD-RSH-CAM leaves a force of 1.2 eV/Å, net of any in the perfect cell, on an atom, so that state might gain up to some tenths of an eV by relaxing.", "Much of the conduction-band bottom lies on La, whose 4f levels r²SCAN misplaces, so the defect's levels are less sure than usual.", "The remaining notes are on the crystal's structure and ground state.", "Learned potentials relaxed some other structures of this formula and put them higher, and DFT didn't calculate them, so one may still be lower."]}, "run_times": {"this_property": ["Our DFT code, r²SCAN DFPT permittivity and Born charges with their ground state (28 atoms, 20 k-points, further k-points of its own for the field's response): 27 s on 16 vCPUs (AMD EPYC).", "Our DFT code, RPA@r²SCAN dielectric matrix at one q-point with its ground state (28 atoms, 3 k-points, 2,094 empty bands, 100 eV screening cutoff): 95 s on 16 vCPUs (AMD EPYC).", "Our DFT code, DD-RSH-CAM single point (28 atoms, 12 k-points): 3.2 min on 16 vCPUs (AMD EPYC).", "Our DFT code, DD-RSH-CAM's screened stand-in single point with band energies (28 atoms, 12 k-points, bands at 2 k-points): 4.5 min on 16 vCPUs (AMD EPYC).", "Our DFT code, r²SCAN single point (28 atoms, 20 k-points): 31 s on 4 vCPUs (AMD EPYC).", "Our DFT code, HSE06 single point with band energies (28 atoms, 12 k-points, bands at 2 k-points): 4.3 min on 16 vCPUs (AMD EPYC).", "Our DFT code, r²SCAN single point with band energies (28 atoms, 48 k-points, bands at 4 k-points): 13 s on 16 vCPUs (AMD EPYC).", "Our DFT code, r²SCAN DFPT Γ-point phonons, permittivity and Born charges with their ground state (28 atoms, 20 k-points, further k-points of its own for the field's response): 88 s on 16 vCPUs (AMD EPYC).", "pydefect, finite-size charge corrections, 17 runs: 2 to 6 s each on 4 vCPUs, summing to 59 s.", "Its runs, timed or not, include those on the perfect crystal, and the semilocal search for the defect's structures."]}}